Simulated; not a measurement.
{"formula": "BaPdIn5", "space_group": "P4/mmm", "property": "orbital make-up of the electronic states", "method": {"name": "r²SCAN, with Löwdin's projections of the states", "program": "our DFT code", "known_error": "In our tests on 61 crystals, our DFT code and VASP agreed within 0.05 eV on a centre and 1 point on a share nine times in ten, but another choice of orbitals often changes a share by 10 to 60% of itself, and typically moves a centre by 0.1 eV, or by 0.3 for an early metal's d and 0.7 for a metal's p."}, "notes": ["Our DFT code projects the states on free atoms' orbitals, made orthogonal by Löwdin's method, and our own script averages over energy, so counts and shares are approximate.", "A shell's centre is the mean energy of the middle 80% of its filled states, over all its element's atoms, and its marks are the means around their 10% and 90% points. Its count includes its share of the bonds, so a formally empty shell has one too.", "Energies are from the Fermi level, and states are counted down to −12 eV, or −17 for Ba 5p, In 5s and In 5p. A shell may have gaps between its marks, so its centre is a mean and needn't be a level. Weight in a distant band can pull a mark far out, and the centre too.", "Densities of states are of both spins, and are converged to about 5%, except beside narrow peaks and in dips. Those at the Fermi level are averaged over about 0.1 eV, so beside a steep edge they take in its tail.", "The rest of the states lies in shells that aren't named, such as most elements' outer s, or in no orbital, as between the atoms. Most metals' empty p shells aren't projected on, so their neighbours' counts and shares take in part of that weight.", "The empty d shell of Ba is projected on for the shares, and not for the counts.", "The d shell of Ba is wide enough to take in part of the neighbours' states, so its weight at the Fermi level can be too high.", "These states are calculated without spin–orbit coupling, which would split Ba 5p and In 5p."], "structure": {"cell": {"a": 4.853, "c": 7.897}, "sites": [["Ba", "1a", 0, 0, 0], ["Pd", "1b", 0, 0, 0.5], ["In", "1c", 0.5, 0.5, 0], ["In", "4i", 0, 0.5, 0.3114]], "relaxed_in": "r²SCAN", "starting_structure": "a calculated one from the Alexandria database"}, "values": {"filled_shells": {"Ba 5p": {"electrons_per_atom": 5.9, "centre_eV": -13.35, "lower_mark_eV": -13.6, "upper_mark_eV": -11.7}, "Pd 4d": {"electrons_per_atom": 9.3, "centre_eV": -3.32, "lower_mark_eV": -4.6, "upper_mark_eV": -2.2}, "In 5s": {"electrons_per_atom": 1.3, "centre_eV": -5.08, "lower_mark_eV": -7.6, "upper_mark_eV": -1.7}, "In 5p": {"electrons_per_atom": 2.0, "centre_eV": -2.66, "lower_mark_eV": -7.4, "upper_mark_eV": -0.5}}, "states_at_the_fermi_level_per_eV_per_atom": 0.39, "mean_states_per_eV_per_atom_in_ranges_from_the_fermi_level": {"−1.5 to 0 eV": 0.49, "−0.3 to 0 eV": 0.38, "0 to 0.3 eV": 0.36, "0 to 1.5 eV": 0.43}, "shares_at_the_fermi_level_percent": {"In 5p": 61, "Ba 5d": 16, "In 5s": 13, "Pd 4d": 6, "the rest": 4}, "states_at_the_fermi_level_per_eV_per_atom_of_its_element": {"Ba 5d": 0.43, "Pd 4d": 0.17, "In 5s": 0.071, "In 5p": 0.33}}, "ground_state": {"method": "r²SCAN", "program": "our DFT code", "energy_above_hull_meV_per_atom": 116, "magnetic_order": "none"}, "notes_on_the_results": {"notes": ["Within 1.5 eV of the Fermi level the density of states, per eV and atom and averaged over about 0.1 eV, is highest (0.60) at −0.75 eV. Within 1.5 eV of the Fermi level it is lowest (0.35) at +0.15 eV."]}, "run_times": {"this_property": ["Our DFT code, r²SCAN single point with density of states, 2 runs (7 atoms, 320 k-points, 1,764-point k-mesh for the density of states): 13 to 15 s each on 16 vCPUs (AMD EPYC).", "Of these, the runs added for the analysis of the shells (methods run: r²SCAN) used 3.5 vCPU-minutes.", "Of these, the runs added for the analysis of the Fermi level (methods run: r²SCAN) used 4.0 vCPU-minutes.", "A calculation may also rest on runs that weren't added for it."]}}